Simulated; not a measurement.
{"material": "amorphous SiO₂/largely crystalline HfO₂ with an oxide layer of 50% Nb and 50% Tl", "family": "dipole layers between amorphous silica and largely crystalline hafnia", "design": {"dopant": "Nb", "codopant": "Tl", "share": 50}, "added_cations_1e14_per_cm2": {"Nb": 3.63, "Tl": 3.63}, "method": "Learned potentials made this structure. NEP89 quenched the two films, and PET-MAD relaxed them, and then, with every mass set to 25 u, melted the middle of the stack at 5000 K, held it at 3200 K for 4.5 ps, cooled it to 1400 K in 9 ps and then to 100 K, and relaxed it. r²SCAN at 500 eV (PAW, Γ point, dipole correction) then relaxed it for up to 12 steps, towards 0.12 eV/Å. Atoms tagged 0 stayed where the potentials put them, and those tagged 2 moved as one body. The undoped stacks' and crystalline oxides' values were calculated beforehand in the DFT code, with the same PAW files. A threshold shift is the vacuum step of a blank, which is the same stack with a layer of HfO₂, less this stack's.", "check_against_measurements": "This method missed its check: for six elements, differences between mean shifts were 0.32 V off, where 0.25 was allowed and predicting no change gives 0.44. That supports a large change's direction, and not its size. The other quantities are unchecked. No measured shift was compared for Nb. No measured shift was compared for Tl.", "limits": "There is no silicon channel, gate metal or fixed charge, and the layer was put at the interface by hand. The potentials have no explicit long-range electrostatics. PET-MAD's energies favour large dipoles more than r²SCAN's do, so it probably exaggerates differences between layers. The slab's free faces can set its gap. The melt's height is fixed by an assumed volume for each oxide, which the added thickness mostly repeats.", "note": "This is one small glass. Its step scatters from glass to glass by 0.6 to 1.2 V, depending on the layer, so only the mean of many is a prediction. A state's shares are as the DFT code divides it among the atoms, and another division would give other shares.", "zero_of_the_shifts": "The blank only adds HfO₂ to HfO₂, which should shift nothing, yet its vacuum step lies 0.26 ± 0.05 V from that of the stack with no layer, for an unknown cause. So the zero of these shifts is unsure by about that much, and those from the blank were mostly more negative than the measured ones.", "threshold_shift_of_all_cells_V": {"mean": -0.577, "standard_error": 0.077, "cells": 125, "mean_from_the_stack_with_no_layer": -0.313}, "r2SCAN": {"vacuum_step_hafnia_less_silica_eV": -1.025, "slab_gap_eV": 2.959, "highest_filled_state_shares": {"O": 0.69, "Si": 0.03, "Hf": 0.0, "Nb": 0.01, "Tl": 0.27}, "lowest_empty_state_shares": {"O": 0.31, "Si": 0.02, "Hf": 0.03, "Nb": 0.65, "Tl": 0.0}, "threshold_shift_V": -0.39, "largest_force_left_eV_per_angstrom": 0.1, "dopants": {"Nb": {"effective_coordination_number": 4.53, "oxygen_bond_angstrom": 1.912, "share_of_its_oxygens_on_Si": 0.17, "share_of_its_oxygens_on_Hf": 0.78}, "Tl": {"effective_coordination_number": 4.05, "oxygen_bond_angstrom": 2.695, "share_of_its_oxygens_on_Si": 0.41, "share_of_its_oxygens_on_Hf": 0.59}}, "Si_O_Si_bridges": 44, "oxygens_on_one_Si": 8, "O_O_bonds": 0}, "structure_from_the_learned_potentials": {"cell_angstrom": [10.5, 10.5, 29.0], "elements": "O O O O O Si Si O Si Si Si O Si Si O O O Si O Si Si O O Si Si Si O O O O O Si O O O O O O O O Si O O O Si O O O O O O O O Si O O O Si Si O Si Si Si O Si O Si O O O O O Hf O O O Hf O Hf O O O O O O O Hf O O O Hf Hf O O O O Hf O O O O O O Hf Hf O Hf O Hf O O Hf O O Hf Hf O O Hf O Hf O Hf O Hf O Hf O O Hf O Hf O O Hf O O O O O O O Hf Hf Nb O O Tl O Tl Nb O O O O Nb Tl O O O O Tl Nb O", "tags": "10101100000011110010110100110001001100111010000101011100101101001011011021122222121211221221222121211111111222211122211221121112221212122121121111111111111111111111", "positions_angstrom": [[9.938, 7.409, 10.805], [6.463, 9.793, 5.126], [5.11, 5.444, 11.481], [7.145, 3.904, 5.506], [6.139, 7.835, 11.875], [9.388, 0.753, 8.914], [5.062, 9.721, 5.964], [4.737, 3.018, 6.05], [2.286, 0.317, 6.043], [1.471, 7.931, 7.312], [6.609, 5.971, 8.399], [3.157, 4.156, 7.78], [3.645, 6.137, 11.023], [9.433, 5.945, 11.393], [1.194, 8.079, 8.912], [3.221, 3.059, 16.192], [5.326, 6.929, 8.024], [5.747, 4.28, 6.241], [4.067, 7.549, 10.347], [3.699, 2.698, 7.239], [0.379, 8.64, 10.184], [4.75, 1.931, 11.125], [3.79, 0.089, 5.407], [3.231, 5.314, 13.75], [8.681, 3.822, 6.074], [6.807, 9.943, 8.393], [9.991, 9.967, 9.744], [4.177, 9.604, 11.794], [4.597, 8.189, 5.854], [6.177, 4.528, 7.792], [0.676, 4.201, 8.418], [3.756, 1.845, 9.927], [8.748, 3.639, 7.694], [8.982, 10.395, 5.186], [2.84, 6.194, 12.432], [6.956, 6.15, 9.914], [1.889, 9.407, 6.755], [8.011, 6.479, 7.678], [9.745, 2.196, 9.627], [7.756, 0.648, 8.943], [2.188, 4.21, 9.062], [4.516, 2.015, 8.458], [4.155, 2.077, 20.284], [9.978, 0.842, 7.403], [9.97, 1.032, 5.787], [5.452, 10.163, 7.503], [8.366, 7.775, 5.363], [2.48, 2.91, 9.956], [2.732, 6.909, 7.06], [1.459, 9.129, 11.319], [0.962, 0.732, 5.179], [2.257, 0.678, 12.751], [2.875, 0.434, 10.028], [2.669, 10.259, 11.485], [9.45, 2.54, 5.427], [2.49, 1.681, 6.917], [7.936, 5.94, 12.132], [7.912, 9.303, 5.704], [5.138, 8.667, 10.869], [6.137, 9.271, 9.741], [9.066, 6.73, 6.418], [6.514, 6.313, 11.444], [4.341, 6.862, 6.715], [4.889, 5.607, 5.81], [5.443, 5.818, 15.636], [9.337, 5.275, 5.736], [9.735, 3.722, 9.002], [1.385, 1.437, 18.676], [0.046, 7.358, 6.748], [2.63, 5.48, 9.96], [9.41, 4.767, 10.235], [7.828, 9.237, 7.338], [9.698, 9.322, 22.334], [1.783, 9.122, 19.732], [6.628, 4.838, 19.623], [0.311, 0.572, 22.055], [7.03, 7.572, 23.425], [5.878, 2.322, 23.865], [4.439, 2.32, 22.345], [3.07, 9.314, 23.807], [9.605, 9.39, 20.211], [0.626, 5.823, 23.87], [1.311, 1.103, 15.641], [5.879, 5.826, 23.865], [6.14, 10.319, 16.666], [9.257, 2.354, 20.201], [7.031, 4.073, 23.431], [3.069, 5.817, 23.818], [7.099, 8.023, 18.477], [0.312, 4.07, 22.058], [9.696, 2.322, 22.337], [3.26, 7.64, 19.686], [3.033, 0.571, 21.86], [5.559, 4.07, 22.049], [3.07, 2.313, 23.824], [7.872, 5.446, 17.495], [9.697, 5.822, 22.333], [9.37, 0.533, 17.916], [0.627, 2.32, 23.874], [4.483, 5.589, 16.955], [4.048, 0.413, 18.063], [9.679, 5.844, 20.099], [1.778, 6.656, 18.799], [6.028, 6.384, 18.342], [8.511, 7.312, 16.574], [4.262, 1.149, 14.822], [5.68, 9.57, 18.505], [5.56, 7.568, 22.039], [4.442, 5.818, 22.344], [3.036, 7.558, 21.859], [8.318, 2.326, 23.803], [2.464, 4.68, 17.029], [8.613, 9.137, 15.698], [4.479, 5.987, 20.048], [1.779, 7.568, 23.444], [1.777, 4.067, 23.45], [8.286, 4.072, 21.846], [8.884, 4.135, 14.774], [4.575, 3.862, 19.598], [8.286, 0.576, 21.845], [7.027, 0.573, 23.428], [9.854, 6.514, 15.354], [0.168, 7.651, 19.52], [8.318, 9.323, 23.795], [0.255, 1.936, 17.075], [5.404, 3.143, 17.999], [2.789, 0.511, 19.69], [3.034, 4.06, 21.866], [0.628, 9.32, 23.872], [4.443, 9.319, 22.337], [9.882, 7.845, 17.831], [1.779, 0.568, 23.446], [6.99, 0.336, 19.394], [0.314, 7.573, 22.05], [8.516, 4.295, 19.568], [5.879, 9.322, 23.858], [8.318, 5.826, 23.797], [4.369, 9.428, 20.195], [8.288, 7.57, 21.843], [9.113, 1.761, 15.646], [0.635, 3.965, 16.574], [5.557, 0.572, 22.043], [4.77, 1.749, 16.694], [2.538, 2.015, 14.276], [0.12, 4.901, 14.46], [4.558, 6.083, 14.324], [2.818, 4.084, 18.793], [4.723, 9.206, 14.474], [7.302, 0.326, 13.93], [9.386, 1.877, 12.765], [7.776, 0.35, 15.62], [8.871, 3.204, 17.847], [4.54, 7.889, 18.161], [0.83, 3.27, 13.899], [3.46, 3.751, 13.496], [7.869, 3.612, 16.251], [5.948, 2.831, 12.788], [6.385, 7.048, 16.112], [2.054, 5.561, 14.9], [6.715, 2.122, 16.039], [10.377, 5.544, 12.661], [0.583, 8.956, 14.624], [8.782, 0.532, 19.654], [6.359, 4.527, 15.427]]}, "structure_after_r2SCAN": {"cell_angstrom": [10.5, 10.5, 29.0], "elements": "O O O O O Si Si O Si Si Si O Si Si O O O Si O Si Si O O Si Si Si O O O O O Si O O O O O O O O Si O O O Si O O O O O O O O Si O O O Si Si O Si Si Si O Si O Si O O O O O Hf O O O Hf O Hf O O O O O O O Hf O O O Hf Hf O O O O Hf O O O O O O Hf Hf O Hf O Hf O O Hf O O Hf Hf O O Hf O Hf O Hf O Hf O Hf O O Hf O Hf O O Hf O O O O O O O Hf Hf Nb O O Tl O Tl Nb O O O O Nb Tl O O O O Tl Nb O", "tags": "10101100000011110010110100110001001100111010000101011100101101001011011021122222121211221221222121211111111222211122211221121112221212122121121111111111111111111111", "positions_angstrom": [[9.943, 7.398, 10.783], [6.463, 9.793, 5.126], [5.162, 5.398, 11.425], [7.145, 3.904, 5.506], [6.152, 7.804, 11.852], [9.39, 0.746, 8.913], [5.062, 9.721, 5.964], [4.737, 3.018, 6.05], [2.286, 0.317, 6.043], [1.471, 7.931, 7.312], [6.609, 5.971, 8.399], [3.157, 4.156, 7.78], [3.691, 6.091, 11.005], [9.462, 5.929, 11.365], [1.2, 8.073, 8.906], [3.523, 2.951, 16.081], [5.326, 6.929, 8.024], [5.747, 4.28, 6.241], [4.089, 7.504, 10.317], [3.699, 2.698, 7.239], [0.382, 8.628, 10.176], [4.713, 1.902, 11.126], [3.79, 0.089, 5.407], [3.433, 5.248, 13.705], [8.681, 3.822, 6.074], [6.807, 9.943, 8.393], [9.992, 9.956, 9.731], [4.192, 9.564, 11.748], [4.597, 8.189, 5.854], [6.177, 4.528, 7.792], [0.676, 4.201, 8.418], [3.743, 1.81, 9.911], [8.748, 3.639, 7.694], [8.982, 10.395, 5.186], [2.936, 6.149, 12.436], [6.992, 6.161, 9.902], [1.889, 9.407, 6.755], [8.011, 6.479, 7.678], [9.753, 2.188, 9.62], [7.754, 0.65, 8.94], [2.183, 4.187, 9.059], [4.516, 2.015, 8.458], [4.512, 1.85, 20.092], [9.978, 0.842, 7.403], [9.97, 1.032, 5.787], [5.452, 10.163, 7.503], [8.366, 7.775, 5.363], [2.46, 2.867, 9.928], [2.732, 6.909, 7.06], [1.47, 9.116, 11.294], [0.962, 0.732, 5.179], [2.308, 0.694, 12.662], [2.894, 0.386, 9.968], [2.694, 10.222, 11.437], [9.45, 2.54, 5.427], [2.49, 1.681, 6.917], [7.979, 5.936, 12.128], [7.912, 9.303, 5.704], [5.152, 8.624, 10.836], [6.155, 9.245, 9.726], [9.066, 6.73, 6.418], [6.553, 6.284, 11.434], [4.341, 6.862, 6.715], [4.889, 5.607, 5.81], [5.712, 5.676, 15.49], [9.337, 5.275, 5.736], [9.736, 3.713, 8.994], [1.69, 1.237, 18.548], [0.046, 7.358, 6.748], [2.644, 5.437, 9.973], [9.392, 4.762, 10.205], [7.828, 9.237, 7.338], [10.043, 9.093, 22.15], [2.116, 8.88, 19.509], [6.976, 4.642, 19.485], [0.655, 0.344, 21.87], [7.374, 7.343, 23.241], [6.223, 2.093, 23.68], [4.783, 2.091, 22.16], [3.415, 9.085, 23.622], [9.951, 9.154, 20.033], [0.97, 5.594, 23.686], [1.59, 1.03, 15.559], [6.223, 5.597, 23.68], [6.451, 10.177, 16.502], [9.6, 2.128, 20.016], [7.375, 3.844, 23.246], [3.413, 5.588, 23.634], [7.433, 7.833, 18.27], [0.656, 3.842, 21.873], [10.04, 2.094, 22.153], [3.606, 7.428, 19.487], [3.378, 0.342, 21.675], [5.903, 3.841, 21.864], [3.414, 2.084, 23.639], [8.117, 5.271, 17.309], [10.041, 5.594, 22.149], [9.717, 0.311, 17.766], [0.971, 2.091, 23.69], [4.805, 5.41, 16.841], [4.342, 0.221, 17.868], [10.039, 5.625, 19.903], [2.138, 6.433, 18.507], [6.349, 6.18, 18.193], [8.747, 7.207, 16.445], [4.5, 1.013, 14.648], [5.995, 9.396, 18.303], [5.904, 7.34, 21.855], [4.786, 5.59, 22.16], [3.38, 7.329, 21.674], [8.662, 2.097, 23.618], [2.717, 4.595, 16.99], [8.899, 8.992, 15.568], [4.813, 5.779, 19.867], [2.123, 7.339, 23.259], [2.121, 3.838, 23.266], [8.631, 3.843, 21.661], [9.148, 4.022, 14.703], [4.952, 3.639, 19.423], [8.63, 0.348, 21.661], [7.372, 0.344, 23.243], [10.137, 6.373, 15.307], [0.511, 7.432, 19.334], [8.662, 9.094, 23.611], [0.515, 1.825, 16.984], [5.81, 2.948, 17.814], [3.12, 0.316, 19.509], [3.378, 3.831, 21.682], [0.972, 9.091, 23.687], [4.788, 9.09, 22.152], [10.217, 7.72, 17.663], [2.123, 0.339, 23.261], [7.316, 0.105, 19.238], [0.659, 7.344, 21.865], [8.845, 4.076, 19.423], [6.223, 9.093, 23.673], [8.663, 5.597, 23.613], [4.698, 9.21, 20.012], [8.633, 7.341, 21.658], [9.397, 1.595, 15.508], [0.92, 3.825, 16.591], [5.901, 0.343, 21.858], [5.041, 1.607, 16.504], [2.81, 1.982, 14.192], [0.336, 4.847, 14.332], [4.77, 6.024, 14.238], [3.187, 3.851, 18.673], [5.071, 9.08, 14.329], [7.556, 0.106, 13.733], [10.045, 1.492, 12.662], [8.065, 0.197, 15.404], [9.077, 2.994, 17.695], [4.87, 7.708, 17.978], [1.082, 3.214, 13.823], [3.697, 3.703, 13.417], [8.074, 3.45, 16.101], [6.272, 2.628, 12.559], [6.672, 6.902, 15.926], [2.28, 5.458, 14.878], [6.957, 1.958, 15.748], [10.467, 5.473, 12.564], [1.293, 8.835, 15.743], [9.11, 0.303, 19.489], [6.593, 4.375, 15.215]]}, "run_times": ["melt and quench of 2 cells with the learned potential PET-MAD, 64 runs (164 atoms): 2,164 to 11,485 s each on 4 vCPUs (AMD EPYC, Intel Xeon).", "r²SCAN relaxation, 126 runs (164 atoms): 118 to 1,470 s each on 16 vCPUs (AMD EPYC, Intel Xeon).", "HSE06 single point, 4 runs (164 atoms): 446 to 1,003 s each on 16 vCPUs (AMD EPYC, Intel Xeon)."]}